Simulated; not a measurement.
{"material": "amorphous SiO₂/largely crystalline HfO₂ with an oxide layer of 75% P and 25% In", "family": "dipole layers between amorphous silica and largely crystalline hafnia", "design": {"dopant": "P", "codopant": "In", "share": 25}, "added_cations_1e14_per_cm2": {"In": 1.81, "P": 5.44}, "method": "Learned potentials made this structure. NEP89 quenched the two films, and PET-MAD relaxed them, and then, with every mass set to 25 u, melted the middle of the stack at 5000 K, held it at 3200 K for 4.5 ps, cooled it to 1400 K in 9 ps and then to 100 K, and relaxed it. r²SCAN at 500 eV (PAW, Γ point, dipole correction) then relaxed it for up to 12 steps, towards 0.12 eV/Å. Atoms tagged 0 stayed where the potentials put them, and those tagged 2 moved as one body. The undoped stacks' and crystalline oxides' values were calculated beforehand in the DFT code, with the same PAW files. A threshold shift is the vacuum step of a blank, which is the same stack with a layer of HfO₂, less this stack's. In trials with P alone, no chain of bonds joined the silica to the hafnia in 3 of 16 cells. The shift of such a cell is that of two separate faces with the oxide between them, and not of a bonded gate stack.", "check_against_measurements": "This method missed its check: for six elements, differences between mean shifts were 0.32 V off, where 0.25 was allowed and predicting no change gives 0.44. That supports a large change's direction, and not its size. The other quantities are unchecked. No measured shift was compared for In. No measured shift was compared for P.", "limits": "There is no silicon channel, gate metal or fixed charge, and the layer was put at the interface by hand. The potentials have no explicit long-range electrostatics. PET-MAD's energies favour large dipoles more than r²SCAN's do, so it probably exaggerates differences between layers. The slab's free faces can set its gap. The melt's height is fixed by an assumed volume for each oxide, which the added thickness mostly repeats.", "note": "This is one small glass. Its step scatters from glass to glass by 0.6 to 1.2 V, depending on the layer, so only the mean of many is a prediction. A state's shares are as the DFT code divides it among the atoms, and another division would give other shares.", "zero_of_the_shifts": "The blank only adds HfO₂ to HfO₂, which should shift nothing, yet its vacuum step lies 0.26 ± 0.05 V from that of the stack with no layer, for an unknown cause. So the zero of these shifts is unsure by about that much, and those from the blank were mostly more negative than the measured ones.", "threshold_shift_of_all_cells_V": {"mean": -0.354, "standard_error": 0.098, "cells": 124, "mean_from_the_stack_with_no_layer": -0.081}, "r2SCAN": {"vacuum_step_hafnia_less_silica_eV": -1.052, "slab_gap_eV": 3.658, "highest_filled_state_shares": {"O": 0.94, "Si": 0.0, "Hf": 0.05, "P": 0.0, "In": 0.0}, "lowest_empty_state_shares": {"O": 0.5, "Si": 0.0, "Hf": 0.21, "P": 0.01, "In": 0.29}, "threshold_shift_V": -0.809, "largest_force_left_eV_per_angstrom": 0.226, "dopants": {"In": {"effective_coordination_number": 4.53, "oxygen_bond_angstrom": 2.154, "share_of_its_oxygens_on_Si": 0.27, "share_of_its_oxygens_on_Hf": 0.73}, "P": {"effective_coordination_number": 3.92, "oxygen_bond_angstrom": 1.537, "share_of_its_oxygens_on_Si": 0.22, "share_of_its_oxygens_on_Hf": 0.65}}, "Si_O_Si_bridges": 43, "oxygens_on_one_Si": 10, "O_O_bonds": 0}, "structure_from_the_learned_potentials": {"cell_angstrom": [10.5, 10.5, 30.0], "elements": "O O O O Si O Si O O O O O Si O O Si Si Si O Si Si O O O Si O Si O O Si O O O Si O O O O O Si Si O O Si O O O O O Si Si O O O O O O Si Si O Si O O O Si Si O O Si O O Si O Hf Hf O O O O O O O O O O O O Hf O O Hf Hf O O O Hf Hf O O Hf O Hf Hf O Hf Hf Hf Hf O O Hf O Hf O O O O O O O O O O Hf O O O O Hf Hf Hf Hf O O O O Hf O Hf O O Hf O O P O O O O O O O P In In O P O O P O O O O P O O P O O", "tags": "01001111001000010100011011110001001000001110110010001011111100011010110121211222221112211222122211121112112111222212111121112122211212222221211111111111111111111111111111", "positions_angstrom": [[7.958, 3.794, 7.748], [5.786, 8.307, 10.166], [5.118, 6.359, 5.448], [9.864, 5.05, 6.197], [2.921, 9.678, 9.674], [0.844, 2.81, 9.902], [3.564, 4.666, 11.026], [6.311, 8.456, 14.82], [9.252, 0.925, 7.899], [0.346, 1.408, 5.766], [4.896, 4.03, 11.735], [6.62, 9.999, 7.762], [1.799, 3.466, 8.71], [5.679, 4.941, 7.537], [5.818, 0.955, 5.589], [2.974, 0.689, 14.797], [1.825, 1.175, 6.444], [6.406, 8.485, 13.218], [1.164, 7.209, 6.655], [4.845, 2.131, 6.14], [5.746, 4.946, 5.904], [6.518, 3.631, 9.796], [6.598, 2.127, 11.931], [1.703, 10.051, 6.449], [0.925, 1.357, 10.633], [5.002, 7.94, 12.61], [8.162, 6.226, 11.882], [7.482, 4.754, 11.986], [5.318, 7.782, 7.778], [0.31, 5.913, 7.229], [3.46, 8.271, 6.103], [1.738, 6.863, 12.48], [8.858, 8.914, 8.928], [5.643, 9.071, 8.711], [3.211, 8.68, 10.898], [2.117, 8.838, 8.528], [7.311, 4.863, 5.439], [4.976, 3.59, 5.388], [1.847, 2.175, 7.732], [2.095, 8.552, 6.93], [9.367, 7.483, 9.494], [10.414, 2.615, 14.549], [7.768, 0.43, 10.294], [9.296, 1.217, 6.27], [0.146, 7.67, 10.558], [3.123, 3.983, 9.565], [4.357, 10.012, 9.029], [9.771, 6.56, 8.254], [8.239, 6.684, 10.329], [6.4, 3.652, 8.221], [5.002, 7.804, 6.178], [8.697, 2.614, 5.694], [3.129, 2.033, 14.015], [8.28, 0.032, 5.72], [10.285, 0.312, 10.162], [8.769, 4.318, 16.822], [4.057, 6.212, 10.724], [8.984, 0.039, 9.256], [7.474, 0.767, 11.886], [4.233, 10.385, 15.343], [6.719, 10.214, 6.125], [3.318, 1.574, 5.866], [5.481, 2.404, 7.65], [0.765, 1.556, 12.248], [10.18, 1.459, 13.462], [8.514, 4.124, 6.251], [2.283, 0.552, 10.232], [6.064, 8.851, 5.5], [6.405, 3.638, 11.394], [7.497, 7.367, 12.774], [1.253, 4.799, 7.961], [4.508, 7.725, 11.086], [6.174, 2.304, 22.789], [8.237, 8.985, 20.47], [7.639, 2.302, 24.181], [2.06, 0.938, 16.157], [7.115, 4.368, 19.511], [0.921, 5.804, 22.792], [0.922, 9.309, 22.788], [0.924, 2.307, 22.798], [8.897, 9.317, 22.591], [3.685, 7.558, 24.548], [9.54, 7.011, 16.573], [7.276, 6.492, 17.587], [4.716, 0.968, 20.796], [6.491, 4.05, 24.611], [3.648, 9.318, 22.592], [2.895, 2.272, 20.503], [0.919, 5.096, 15.102], [3.684, 4.056, 24.558], [5.061, 7.552, 23.082], [7.644, 5.801, 24.18], [0.684, 2.314, 17.663], [1.246, 7.557, 24.6], [8.9, 2.305, 22.599], [5.055, 0.554, 23.081], [1.131, 6.73, 16.45], [0.921, 5.046, 17.702], [10.011, 10.055, 20.241], [10.305, 0.557, 23.083], [4.845, 7.471, 20.895], [5.43, 9.297, 16.378], [4.66, 9.326, 20.051], [6.497, 7.552, 24.607], [0.838, 5.624, 19.669], [6.912, 4.382, 17.431], [7.644, 9.306, 24.177], [1.126, 8.785, 19.794], [0.992, 10.486, 18.199], [1.074, 7.612, 18.216], [2.394, 5.804, 24.177], [6.171, 9.304, 22.792], [2.392, 2.306, 24.186], [8.931, 4.056, 24.555], [2.358, 4.233, 20.261], [1.24, 0.554, 24.61], [10.346, 0.033, 14.36], [10.377, 7.487, 20.9], [2.326, 6.851, 20.233], [8.289, 1.694, 20.251], [8.931, 0.554, 24.556], [1.044, 1.773, 20.368], [2.723, 9.788, 20.16], [3.937, 5.681, 20.372], [6.488, 0.554, 24.606], [2.423, 4.382, 12.113], [3.682, 0.557, 24.554], [1.243, 4.058, 24.612], [10.309, 7.557, 23.079], [9.888, 1.325, 19.312], [8.328, 5.494, 20.594], [10.308, 4.054, 23.086], [6.614, 9.885, 20.04], [8.898, 5.807, 22.595], [8.936, 7.558, 24.548], [3.651, 5.802, 22.595], [2.393, 9.309, 24.176], [3.649, 2.309, 22.6], [5.056, 4.051, 23.086], [4.894, 3.889, 20.956], [6.172, 5.8, 22.796], [10.5, 3.748, 16.305], [7.509, 7.231, 20.789], [9.316, 6.09, 18.906], [0.807, 9.37, 14.066], [2.99, 1.635, 18.448], [7.032, 2.633, 16.029], [10.109, 4.465, 20.821], [8.769, 1.219, 12.747], [5.422, 5.154, 16.266], [8.625, 8.447, 18.46], [3.218, 4.032, 16.14], [3.966, 5.215, 16.774], [2.42, 3.957, 14.073], [6.366, 2.312, 20.36], [3.23, 6.522, 16.376], [0.418, 7.283, 12.058], [0.137, 8.737, 12.775], [0.932, 8.356, 15.152], [1.773, 1.181, 17.652], [6.326, 2.313, 18.224], [6.798, 9.968, 12.604], [4.131, 5.181, 18.331], [8.672, 1.434, 17.566], [8.675, 7.06, 17.817], [9.752, 6.293, 12.42], [4.671, 8.862, 18.128], [7.214, 1.606, 17.129], [2.174, 10.047, 13.824], [6.694, 0.2, 16.826]]}, "structure_after_r2SCAN": {"cell_angstrom": [10.5, 10.5, 30.0], "elements": "O O O O Si O Si O O O O O Si O O Si Si Si O Si Si O O O Si O Si O O Si O O O Si O O O O O Si Si O O Si O O O O O Si Si O O O O O O Si Si O Si O O O Si Si O O Si O O Si O Hf Hf O O O O O O O O O O O O Hf O O Hf Hf O O O Hf Hf O O Hf O Hf Hf O Hf Hf Hf Hf O O Hf O Hf O O O O O O O O O O Hf O O O O Hf Hf Hf Hf O O O O Hf O Hf O O Hf O O P O O O O O O O P In In O P O O P O O O O P O O P O O", "tags": "01001111001000010100011011110001001000001110110010001011111100011010110121211222221112211222122211121112112111222212111121112122211212222221211111111111111111111111111111", "positions_angstrom": [[7.958, 3.794, 7.748], [5.778, 8.297, 10.155], [5.118, 6.359, 5.448], [9.864, 5.05, 6.197], [2.923, 9.678, 9.665], [0.801, 2.814, 9.853], [3.516, 4.67, 10.975], [6.422, 8.445, 14.689], [9.252, 0.925, 7.899], [0.346, 1.408, 5.766], [4.837, 4.06, 11.716], [6.62, 9.999, 7.762], [1.799, 3.466, 8.71], [5.679, 4.941, 7.537], [5.818, 0.955, 5.589], [3.008, 0.669, 14.454], [1.825, 1.175, 6.444], [6.422, 8.459, 13.092], [1.164, 7.209, 6.655], [4.845, 2.131, 6.14], [5.746, 4.946, 5.904], [6.492, 3.636, 9.793], [6.506, 2.107, 11.888], [1.703, 10.051, 6.449], [0.916, 1.348, 10.54], [5.001, 7.882, 12.569], [8.152, 6.174, 11.819], [7.451, 4.723, 11.968], [5.318, 7.782, 7.778], [0.31, 5.913, 7.229], [3.46, 8.271, 6.103], [1.702, 6.885, 12.483], [8.858, 8.914, 8.928], [5.643, 9.071, 8.711], [3.202, 8.69, 10.894], [2.117, 8.838, 8.528], [7.311, 4.863, 5.439], [4.976, 3.59, 5.388], [1.847, 2.175, 7.732], [2.095, 8.552, 6.93], [9.347, 7.473, 9.476], [10.392, 2.681, 14.286], [7.737, 0.461, 10.218], [9.296, 1.217, 6.27], [0.149, 7.624, 10.504], [3.146, 3.951, 9.511], [4.357, 10.012, 9.029], [9.771, 6.56, 8.254], [8.222, 6.634, 10.266], [6.4, 3.652, 8.221], [5.002, 7.804, 6.178], [8.697, 2.614, 5.694], [2.997, 2.054, 13.743], [8.28, 0.032, 5.72], [10.287, 0.276, 10.117], [8.357, 4.582, 16.414], [4.006, 6.215, 10.651], [8.97, 0.033, 9.234], [7.407, 0.771, 11.802], [4.374, 10.468, 14.882], [6.719, 10.214, 6.125], [3.318, 1.574, 5.866], [5.481, 2.404, 7.65], [0.751, 1.543, 12.134], [10.14, 1.454, 13.296], [8.514, 4.124, 6.251], [2.287, 0.57, 10.168], [6.064, 8.851, 5.5], [6.337, 3.633, 11.388], [7.526, 7.37, 12.652], [1.253, 4.799, 7.961], [4.484, 7.706, 11.051], [5.731, 2.335, 22.318], [8.047, 9.094, 19.993], [7.196, 2.333, 23.711], [2.127, 0.718, 15.854], [6.619, 4.589, 19.061], [0.478, 5.836, 22.321], [0.478, 9.34, 22.318], [0.481, 2.339, 22.328], [8.454, 9.349, 22.12], [3.242, 7.589, 24.077], [9.199, 7.169, 16.119], [6.882, 6.718, 17.094], [4.432, 1.017, 20.368], [6.048, 4.081, 24.14], [3.205, 9.35, 22.122], [2.771, 2.489, 20.019], [0.503, 5.102, 14.842], [3.24, 4.087, 24.088], [4.618, 7.584, 22.611], [7.2, 5.832, 23.71], [0.69, 2.329, 17.161], [0.803, 7.588, 24.13], [8.456, 2.336, 22.129], [4.612, 0.586, 22.61], [0.758, 6.706, 16.11], [0.462, 5.045, 17.398], [9.807, 10.222, 19.869], [9.862, 0.588, 22.613], [4.512, 7.53, 20.436], [5.577, 9.518, 16.059], [4.539, 9.41, 19.651], [6.053, 7.583, 24.136], [0.432, 5.756, 19.309], [6.507, 4.622, 16.992], [7.2, 9.337, 23.707], [0.916, 8.848, 19.401], [0.841, 10.54, 17.831], [0.674, 7.612, 17.897], [1.95, 5.836, 23.707], [5.728, 9.335, 22.321], [1.949, 2.337, 23.715], [8.488, 4.087, 24.084], [2.001, 4.4, 19.76], [0.796, 0.586, 24.139], [10.357, 0.076, 14.216], [9.968, 7.603, 20.45], [1.971, 6.964, 19.879], [8.235, 2.047, 19.606], [8.487, 0.585, 24.085], [0.91, 1.948, 19.896], [2.62, 9.702, 19.574], [3.576, 5.764, 19.914], [6.045, 0.586, 24.136], [2.289, 4.404, 11.951], [3.238, 0.588, 24.084], [0.8, 4.09, 24.142], [9.865, 7.588, 22.608], [9.85, 1.468, 18.828], [7.885, 5.631, 20.117], [9.864, 4.085, 22.616], [6.511, 10.258, 19.733], [8.455, 5.838, 22.124], [8.492, 7.59, 24.077], [3.208, 5.833, 22.124], [1.949, 9.34, 23.705], [3.205, 2.34, 22.129], [4.612, 4.082, 22.615], [4.439, 3.89, 20.477], [5.729, 5.831, 22.325], [10.051, 3.758, 16.075], [7.147, 7.419, 20.316], [8.891, 6.268, 18.463], [0.791, 9.398, 13.896], [2.925, 1.631, 18.065], [6.791, 2.824, 15.432], [9.668, 4.575, 20.357], [8.719, 1.217, 12.627], [5.036, 5.252, 15.717], [8.254, 8.634, 17.952], [2.877, 4.03, 15.853], [3.635, 5.258, 16.357], [2.0, 3.861, 13.867], [6.229, 2.095, 19.856], [2.83, 6.53, 16.046], [0.385, 7.26, 12.01], [0.048, 8.724, 12.667], [0.903, 8.441, 15.021], [1.72, 1.17, 17.256], [6.278, 2.464, 17.707], [6.763, 9.946, 12.479], [3.956, 5.237, 17.893], [8.718, 1.977, 16.893], [8.307, 7.221, 17.341], [9.743, 6.24, 12.343], [4.749, 9.049, 17.744], [7.19, 1.907, 16.551], [2.167, 9.993, 13.542], [6.914, 0.414, 16.372]]}, "run_times": ["melt and quench of 2 cells with the learned potential PET-MAD, 64 runs (170 atoms): 2,141 to 4,055 s each on 4 vCPUs (AMD EPYC, Intel Xeon).", "r²SCAN relaxation, 128 runs (170 atoms): 120 to 1,456 s each on 16 vCPUs (AMD EPYC, Intel Xeon).", "HSE06 single point, 4 runs (170 atoms): 403 to 1,291 s each on 16 vCPUs (AMD EPYC, Intel Xeon)."]}